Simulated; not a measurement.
{"formula": "CsCrMoF6", "space_group": "C2/c", "property": "refractive index and optical absorption", "method": {"name": "r²SCAN+U by independent particles, moved to HSE06's gap, without excitons, local fields, phonons or spin–orbit coupling", "program": "dft", "known_error": "We have no test on magnets, and in our tests on 54 other crystals with direct gaps over 1.2 eV, it missed the refractive index measured below the gap by 3% on average."}, "notes": ["In a magnet one shift for all transitions is crude, and those within an ion's own shell, which colour many such crystals, are missing.", "The onsets share the error of HSE06's gap. In our tests on 44 magnetic insulators of 3d metals, HSE06 missed the measured gap, mostly an edge of absorption, by 0.7 eV on average, and was usually too wide.", "The remaining notes are on the crystal's structure and ground state.", "The gap in r²SCAN+U may be too narrow, but a U on Mo or W can also open a gap in a crystal that is really a metal.", "r²SCAN+U can choose the wrong magnetic order, or give one to a crystal that really has none.", "With a U, an order of the d orbitals can distort a crystal far more than it really does."], "caution": "The crystal's structure or ground state is in some doubt; see the notes after the results.", "values": {"refractive_index_at_long_wavelengths": 1.46, "electronic_permittivity": 2.12, "refractive_index_at_589_nm": 1.47, "refractive_index_at_589_nm_by_polarisation": {"at 10° from c": 1.45, "at 12° from a": 1.47, "along b": 1.47}, "birefringence_at_long_wavelengths": 0.02, "birefringence_at_589_nm": 0.021, "abbe_number": 69, "onset_of_direct_absorption_at_1_per_μm_eV": 4.98, "onset_above_band_gap_eV": 1.07, "onset_of_direct_absorption_at_10_per_μm_eV": 9.58, "direct_absorption_at_589_nm_per_μm": 0, "efficiency_of_an_ideal_solar_cell_0.5_μm_thick_by_direct_absorption_percent": 0.0}, "structure": {"cell": {"a": 5.807, "b": 9.481, "c": 12.949, "beta": 91.64}, "sites": [["Cs", "4a", 0, 0, 0], ["Cr", "4e", 0, 0.3184, 0.25], ["Mo", "4e", 0, 0.652, 0.25], ["F", "8f", 0.1286, 0.4786, 0.3357], ["F", "8f", 0.1574, 0.2044, 0.8443], ["F", "8f", 0.1878, 0.1696, 0.3255]], "relaxed_in": "r²SCAN+U (U = 1 eV on Cr and 2.7 eV on Mo)", "starting_structure": "a calculated one from the Alexandria database"}, "ground_state": {"method": "r²SCAN+U", "program": "dft", "energy_above_hull_meV_per_atom": 96, "magnetic_order": "antiferromagnetic"}, "notes_on_the_results": {"notes": ["Every transition is moved up by 1.65 eV, which makes the least direct gap 3.92 eV, as in HSE06. That is also its band gap.", "The transition across r²SCAN+U's least direct gap is forbidden or nearly so: its Kane energy 2|p|²/m is under 0.01 eV. No transition at that point up to 3.0 eV higher has a mean Kane energy of 1 eV.", "Direct absorption that is under 1 per μm, but can still matter in a thick piece, begins at the least direct gap of 3.92 eV.", "Some polarisation reaches 1 per μm at 3.92 eV, and each has done so by 5.44 eV. But they don't all reach it at once until 6.05 eV.", "Up to 11 eV, the mean ε₂, smoothed by 0.1 eV, has peaks of 0.19 at 5.2 eV, 0.21 at 6.1 eV and 2.6 at 10.6 eV.", "The remaining notes are on the crystal's structure and ground state.", "The crystal's relaxation began in space group P-31c with 18 atoms in the primitive cell, and didn't keep that symmetry.", "The lowest calculated mixture of competing phases rests on the fitted energy of Mo, with which that metal's compounds are usually off by 0.1 eV for each of its atoms, and seldom by over 0.3. Alloys and other metal-rich compounds of Mo are left out in r²SCAN+U, and one of them might lower the mixture."]}, "run_times": {"this_property": ["HSE06 single point with band energies (36 atoms, 18 k-points, bands at 6 k-points, spin-polarised): 2.2 min on 32 vCPUs (Intel Xeon).", "r²SCAN+U single point with independent-particle optics (36 atoms, 60 k-points, 30-point k-mesh for the optics, 335 bands, k·p interpolation between the k-points, spin-polarised): 3.6 min on 16 vCPUs (Intel Xeon).", "r²SCAN+U single point with independent-particle optics (36 atoms, 60 k-points, 1 k-point for the optics, 97 empty bands, spin-polarised): 3.8 min on 16 vCPUs (Intel Xeon).", "Together these used 3.1 vCPU-hours."]}}